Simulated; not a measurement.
{"formula": "Sr2CoHfO6", "space_group": "Fm-3m", "property": "refractive index and optical absorption", "method": {"name": "r²SCAN+U by independent particles, moved to HSE06's gap, without excitons, local fields, phonons or spin–orbit coupling", "program": "dft", "known_error": "We have no test on magnets, and in our tests on 54 other crystals with direct gaps over 1.2 eV, it missed the refractive index measured below the gap by 3% on average."}, "notes": ["In a magnet one shift for all transitions is crude, and those within an ion's own shell, which colour many such crystals, are missing. Its magnetic order, with its orbitals, has less symmetry than the given structure, and so adds to any difference between polarisations. Domains, or warmth, would average that part out.", "The onsets share the error of HSE06's gap. In our tests on 44 magnetic insulators of 3d metals, HSE06 missed the measured gap, mostly an edge of absorption, by 0.7 eV on average, and was usually too wide.", "The remaining notes are on the crystal's structure and ground state.", "In our tests on oxides, the gap in r²SCAN with a U missed measured ones by 0.5 eV on average, and was about as often too wide as too narrow.", "r²SCAN+U can choose the wrong magnetic order, or give one to a crystal that really has none."], "caution": "Some of these results are doubtful; see the notes after them.", "values": {"refractive_index_at_long_wavelengths": 2.35, "electronic_permittivity": 5.53, "refractive_index_at_589_nm": 2.55, "abbe_number": null, "onset_of_direct_absorption_at_1_per_μm_eV": 2.76, "onset_above_band_gap_eV": 0.42, "onset_of_direct_absorption_at_10_per_μm_eV": 3.08, "direct_absorption_at_589_nm_per_μm": 0, "efficiency_of_an_ideal_solar_cell_0.5_μm_thick_by_direct_absorption_percent": 7.5}, "structure": {"cell": {"a": 7.839}, "sites": [["Sr", "8c", 0.25, 0.25, 0.25], ["Co", "4a", 0, 0, 0], ["Hf", "4b", 0.5, 0.5, 0.5], ["O", "24e", 0.2391, 0, 0]], "relaxed_in": "r²SCAN+U (U = 2.3 eV on Co)", "starting_structure": "a calculated one from the Alexandria database"}, "ground_state": {"method": "r²SCAN+U", "program": "dft", "energy_above_hull_meV_per_atom": 41, "magnetic_order": "antiferromagnetic"}, "notes_on_the_results": {"notes": ["Every transition is moved up by 1.02 eV, which makes the least direct gap 2.33 eV, as in HSE06. That is also its band gap.", "The transition across r²SCAN+U's least direct gap is forbidden or nearly so: its Kane energy 2|p|²/m is under 0.01 eV. The first transition at that point whose mean Kane energy is 1 eV or more lies 0.85 eV higher.", "Direct absorption that is under 1 per μm, but can still matter in a thick piece, begins at the least direct gap of 2.33 eV.", "The polarisations' onsets lie close together: their spread, from where one reaches 1 per μm to where all do, is 0.07 eV.", "Up to 9 eV, the mean ε₂, smoothed by 0.1 eV, has peaks of 8.3 at 3.6 eV, 4.7 at 4.9 eV, 5.9 at 6.1 eV and 6.5 at 8.1 eV.", "The mean index rises by 0.2382 from 656 to 486 nm, for an Abbe number of 6.5, which doesn't count, since the crystal absorbs at or near those wavelengths.", "Sunlight (AM1.5G) offers 8.5 mA/cm² above the band gap of 2.33 eV, of which a film 500 nm thick on a mirror, with no reflection at its front, absorbs 4.1. With only the radiative loss of a perfect absorber with that gap, a film's efficiency would be 7.5%.", "The order of its spins splits polarisations that the given structure makes alike, so the spread of the onsets is unsure, and the birefringence may owe something to that order."]}, "run_times": {"this_property": ["HSE06 single point (20 atoms, 32 k-points, spin-polarised): 91 s on 16 vCPUs (Intel Xeon).", "r²SCAN+U single point with independent-particle optics (20 atoms, 200 k-points, 194 bands, k·p interpolation between the k-points, spin-polarised): 3.0 min on 16 vCPUs (Intel Xeon).", "r²SCAN+U single point with independent-particle optics (20 atoms, 200 k-points, 1 k-point for the optics, 66 empty bands, spin-polarised): 2.1 min on 16 vCPUs (Intel Xeon).", "Together these used 1.8 vCPU-hours."]}}